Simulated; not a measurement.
{"formula": "Rb3AlBi2", "space_group": "Ibam", "property": "relaxed structure and formation energy", "method": {"name": "r²SCAN+rVV10", "program": "our DFT code"}, "notes": ["A learned potential took the relaxation's first steps, and DFT finished it. No distortion of lower symmetry was looked for, except any that an order of spins or orbitals brings, so the crystal may be unstable against one.", "The values with spin–orbit coupling rest on a further run, with no atom moved. All the others leave it out. In our tests on six compounds, our DFT code and VASP differed by 0.01 eV per atom on average in the coupling's effect on the formation energy.", "The hull is built from a list of measured and predicted phases of these elements, in the same method. Most of those were relaxed by a learned potential and then loosely by DFT, which in a few left the potential's cell as it was.", "Without spin–orbit coupling, which lowers free atoms of Tl, Pb, Bi and Po, the cohesive energy is too high.", "A label such as Rb1 counts that element's sites, in the structure's order.", "The formation energy is relative to bcc Rb, fcc Al and rhombohedral Bi.", "Our list of phases has no other structure of this formula, so none was compared.", "Its two gaps alone don't show whether spin–orbit coupling has inverted the bands.", "Without spin–orbit coupling, the gap in r²SCAN+rVV10 of a compound of Pb, Bi or Po can be far wider than the real one, as it is in PbTe and Bi₂Te₃.", "With spin–orbit coupling a gap in r²SCAN+rVV10 is usually too narrow, unless the bands are inverted, so it needn't be nearer the real one than the gap without."], "caution": "Some of these results are doubtful; see the notes after them.", "structure": {"cell": {"a": 8.874, "b": 15.549, "c": 7.418}, "sites": [["Rb", "4a", 0, 0, 0.25], ["Rb", "8j", 0.2015, 0.3257, 0], ["Al", "4b", 0.5, 0, 0.25], ["Bi", "8j", 0.1805, 0.5923, 0]], "relaxed_in": "r²SCAN+rVV10", "before_relaxation": {"source": "a guess, made by putting other elements into another crystal's structure, and relaxing or resizing it with learned potentials", "space_group": "Ibam", "cell": {"a": 9.018, "b": 15.581, "c": 7.521}, "sites": [["Rb", "4a", 0, 0, 0.25], ["Rb", "8j", 0.2028, 0.3276, 0], ["Al", "4b", 0.5, 0, 0.25], ["Bi", "8j", 0.1803, 0.5913, 0]]}}, "values": {"formation_energy_eV_per_atom": -0.445, "energy_above_hull_meV_per_atom": 4, "cohesive_energy_eV_per_atom": 2.33, "band_gap_eV": 0.39, "gap_is_direct": true, "least_direct_gap_eV": 0.39, "density_g_per_cm3": 4.55, "volume_Å3_per_atom": 42.65, "magnetic_order": "none", "formation_energy_with_spin_orbit_eV_per_atom": -0.432, "band_gap_with_spin_orbit_eV": 0.18, "least_direct_gap_with_spin_orbit_eV": 0.2, "dimensions_of_bonding": 3, "is_polar": false, "nearest_neighbours_Å": {"Al–Bi": 2.84, "Rb–Bi": 3.62}, "neighbours": {"Rb1": "4 Bi at 3.68 Å and 6 Rb (2 at 3.71 and 4 at 4.22 Å)", "Rb2": "5 Bi at 3.62 to 4.15 Å, 2 Al at 3.74 Å and 4 Rb (2 at 4.22 and 2 at 4.48 Å)", "Al": "4 Bi at 2.84 Å, 2 Al at 3.71 Å and 4 Rb at 3.74 Å", "Bi": "2 Al at 2.84 Å (82° apart) and 6 Rb at 3.62 to 3.93 Å [1 more Rb at 4.15 Å]"}, "lowest_mixture_of_other_formulas": [{"formula": "Rb6AlBi3", "space_group": "P2_1/m", "share_of_atoms": 0.556, "formation_energy_eV_per_atom": -0.492, "structure_is_by_analogy": true}, {"formula": "Rb3Al2Bi3", "space_group": "Cmcm", "share_of_atoms": 0.444, "formation_energy_eV_per_atom": -0.394, "structure_is_by_analogy": true}], "energy_above_that_mixture_meV_per_atom": 4}, "notes_on_the_results": {"notes": ["With a gap as narrow as this crystal's, r²SCAN+rVV10 can put the wrong valley lowest, as it does in Ge.", "The relaxed crystal is itself among the listed phases, one built by analogy with a form of Na₃AlAs₂.", "No moments survive from a start with parallel spins.", "The band gap is direct, at Γ. The valence bands are as high at a point near k = (0, 0.5, 0), to within 0.01 eV. Here k is in the reciprocal axes of the conventional cell."], "on_the_method": {"known_error": "On compounds with a large volume per atom in our tests, it missed measured formation enthalpies by 0.06 eV per atom and volumes by 1.7% on average. Its competing phases and elements may have used any of our builds. Put on one zero, their energies agreed within 0.13 meV per atom in nine of ten, but about one magnetic run in fifty ended in another state."}}, "run_times": {"relaxation_and_ground_state": ["The learned potential PET-MAD, first guess at the structure, which DFT may not use (12 atoms): 13 s on 4 vCPUs (Intel Xeon).", "Our DFT code, r²SCAN+rVV10 single point, 4 runs (12 atoms): from 12 s (32 k-points, light settings) to 31 s (3×3×3 k-mesh, spin-polarised) on 4 vCPUs (Intel Xeon), summing to 77 s.", "Our DFT code, r²SCAN+rVV10 relaxation, 2 runs (12 atoms): 11 s (75 k-points, 2 steps) and 25 s (32 k-points, 6 steps) on 16 vCPUs (Intel Xeon).", "Our DFT code, r²SCAN+rVV10 single point with band energies, 2 runs (12 atoms, 48 k-points): 10 s (bands at 14 k-points) and 35 s (bands at 66 k-points) on 16 vCPUs (Intel Xeon).", "Our DFT code, r²SCAN+rVV10+SOC single point with band energies, 2 runs (12 atoms, 32 k-points): 8 s (bands at 9 k-points) and 38 s (with a search for the band edges over many further k-points) on 16 vCPUs.", "Together these used 40 vCPU-minutes."]}}